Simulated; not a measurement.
{"formula": "MgCoP4O12", "space_group": "C2/c", "property": "lattice thermal conductivity", "of": {"temperature_K": 600}, "method": {"name": "the phonons' Boltzmann equation with three-phonon, four-phonon and isotope scattering but none by spins, and wave-like tunnelling between branches, on forces from r²SCAN+U", "program": "The DFT code, and phono3py 4.13, with our own scripts for the force constants, the four-phonon rates and the isotopes' scattering", "known_error": "In our test of r²SCAN near 300 K on 44 crystals that are bonded in three dimensions, it lay typically 13% above single crystals' measured values and 50% above polycrystals', and one in ten was off by a factor of 2. None of those was a metal or a magnet, or held hydrogen. Our first tests had four-phonon rates from the quartic constants alone. With this record's method, on r²SCAN's or r²SCAN+rVV10's forces from the DFT code, 68 crystals' conductivities near 300 K lay a median of 12% above their measured values, and missed them by a factor of 1.3 on average. Most of those have no molecular ion."}, "notes": ["The crystal is taken as perfectly ordered, and any mixing of its elements on one kind of site, as in a solid solution, would usually lower the conductivity, and greatly if their masses differ widely.", "The conductivity is a mean over directions, for the perfect lattice as it is at 0 K, whether or not that survives to this temperature.", "The force constants were fitted to the forces in 70 randomly displaced supercells, with Born charges found by perturbation theory with PBEsol+U, on the crystal as relaxed in that, with a U of 3.32 eV on Co.", "The forces are those of the antiferromagnetic state that was calculated, at 0 K. Heat that the spins carry is left out, and so is their scattering of phonons. That scattering would lower the lattice's part, above all where the spins are disordered. In our test at 300 K, MnF₂, MnO and MnTe, and NiO and Fe₂O₃ with a U, came out at 0.7 to 1.4 times their measured conductivities, but Cr₂O₃ at 3.4 times.", "The strongest bonds set the cubic forces' share, which says little of a loosely held atom.", "The carriers' medians are weighted by the heat that each mode carries, and that of the free path needn't be the product of the other two. These medians follow whichever modes still carry the heat, so more scattering can raise them.", "Branches are counted from the lowest at each wavevector.", "The phonons' mesh has 150 wavevectors, and a listed mode's share of the heat is that of all its equivalent wavevectors together. The modes nearest Γ also stand for the longer waves that the mesh misses, so their shares, and those of the lowest frequencies, depend on the mesh. The four-phonon rates are sampled at random, so the lifetime and share of a mode that is scattered mostly that way can be far off.", "Tunnelling between branches is in the conductivity, and is left out of the shares of the heat and of the medians.", "An element's sites are numbered in the order in which the structure lists them.", "The heat capacity and the diffusivity too are the vibrations' alone.", "Wavevectors q are in the reciprocal axes of the conventional cell.", "The remaining notes are on the crystal's structure and ground state.", "In our tests on oxides, the gap in r²SCAN with a U missed measured ones by 0.5 eV on average, and was about as often too wide as too narrow.", "r²SCAN+U can choose the wrong magnetic order, or give one to a crystal that really has none."], "values": {"conductivity_W_per_m_K": 1.7, "conductivity_by_axis_W_per_m_K": {"a": 1.5, "b": 1.9, "c": 1.5}, "principal_conductivities_W_per_m_K": [1.5, 1.6, 1.9], "isotopically_pure_conductivity_W_per_m_K": 1.7, "conductivity_in_100_nm_grains_W_per_m_K": 1.5, "conductivity_by_axis_within_one_100_nm_grain_W_per_m_K": {"a": 1.4, "b": 1.7, "c": 1.4}, "frequency_below_which_heat_is_carried_in_100_nm_grains_cm-1": {"50%": 72, "90%": 520}, "percent_of_heat_by_the_lowest_three_branches_in_100_nm_grains": 56, "lattice_thermal_diffusivity_mm2_per_s": 0.56, "isochoric_heat_capacity_MJ_per_m3_K": 2.96, "heat_carriers": {"median_free_path_nm": 5.6, "median_speed_km_per_s": 3.1, "median_lifetime_ps": 1.9, "percent_of_heat_capacity_that_carries_half_the_heat": 0.6}, "frequency_below_which_heat_is_carried_cm-1": {"50%": 65, "90%": 499}, "percent_of_heat_by_frequency_cm-1": {"0 to 200": 81, "200 to 400": 8, "400 to 600": 3, "600 to 800": 1, "800 to 1000": 0, "1000 to 1200": 4, "over 1200": 3}, "percent_of_heat_by_branch": {"1": 20, "2": 25, "3": 15, "4": 1, "5": 1, "6": 1, "7 to 108": 37}, "modes_that_carry_the_most_heat": [{"branch": 3, "at": "q = (0, 1/5, 0)", "equivalent_wavevectors": 2, "frequency_cm-1": 54, "speed_km_per_s": 6.4, "lifetime_ps": 5.6, "percent_of_heat": 5.2}, {"branch": 2, "at": "q = (0, 1/5, 1/5)", "equivalent_wavevectors": 4, "frequency_cm-1": 41, "speed_km_per_s": 3.6, "lifetime_ps": 7.8, "percent_of_heat": 4.0}, {"branch": 2, "at": "q = (1/3, 0, −1/5)", "equivalent_wavevectors": 2, "frequency_cm-1": 38, "speed_km_per_s": 3.6, "lifetime_ps": 8.2, "percent_of_heat": 3.0}, {"branch": 1, "at": "q = (0, 1/5, 0)", "equivalent_wavevectors": 2, "frequency_cm-1": 30, "speed_km_per_s": 3.7, "lifetime_ps": 9.4, "percent_of_heat": 2.9}, {"branch": 1, "at": "q = (1/3, 1/5, −1/5)", "equivalent_wavevectors": 4, "frequency_cm-1": 43, "speed_km_per_s": 3.2, "lifetime_ps": 6.3, "percent_of_heat": 2.8}, {"branch": 2, "at": "q = (1/3, 1/5, 0)", "equivalent_wavevectors": 4, "frequency_cm-1": 51, "speed_km_per_s": 3.5, "lifetime_ps": 4.9, "percent_of_heat": 2.5}, {"branch": 3, "at": "q = (1/3, 0, −1/5)", "equivalent_wavevectors": 2, "frequency_cm-1": 53, "speed_km_per_s": 5.1, "lifetime_ps": 3.5, "percent_of_heat": 2.5}, {"branch": 3, "at": "q = (0, 0, 1/5)", "equivalent_wavevectors": 2, "frequency_cm-1": 45, "speed_km_per_s": 5.4, "lifetime_ps": 3.8, "percent_of_heat": 2.3}], "heat_capacity_weighted_anharmonic_linewidth_percent_of_frequency": 3.9, "cubic_forces_at_classical_thermal_displacements_percent_of_harmonic": 18, "four_phonon_percent_of_heat_carrying_phonons_scattering": 29, "tunnelling_percent_of_conductivity": 41}, "structure": {"cell": {"a": 11.768, "b": 8.267, "c": 10.023, "beta": 119.01}, "sites": [["Mg", "4e", 0, 0.552, 0.25], ["Co", "4c", 0.25, 0.25, 0], ["P", "8f", 0.0093, 0.2389, 0.4778], ["P", "8f", 0.1972, 0.0097, 0.6958], ["O", "8f", 0.0292, 0.3803, 0.4033], ["O", "8f", 0.0465, 0.2608, 0.9158], ["O", "8f", 0.0766, 0.108, 0.1495], ["O", "8f", 0.1447, 0.146, 0.5664], ["O", "8f", 0.1995, 0.421, 0.8225], ["O", "8f", 0.2326, 0.0777, 0.8466]], "relaxed_in": "r²SCAN+U (U = 2.3 eV on Co)", "starting_structure": "a calculated one from the Materials Project"}, "ground_state": {"method": "r²SCAN+U", "program": "dft", "energy_above_hull_meV_per_atom": 0, "magnetic_order": "antiferromagnetic"}, "notes_on_the_results": {"notes": ["The isotopes' scattering is by Tamura's formula, with each atom's density of modes from our own sum over 9,259 wavevectors, in place of phono3py's widths.", "The four-phonon rates are our own sum of the golden rule. Beside the quartic constants, their amplitude has the cubic ones in second order, which cancel much of the quartic term where stiff bonds swing.", "Resonances, which the three-phonon rates already count, are subtracted from the four-phonon ones, and a rate that then falls below zero is set to zero.", "The direction of the lowest principal value lies 30° from a.", "The mean conductivity may not be converged, since in the relaxation-time approximation it changes by 11% between a coarser mesh of phonons and this one.", "The conductivity along a may not be converged, since the mesh of phonons has no more wavevectors along a than the coarser one that checks it.", "The conductivity would be 31% higher without four-phonon scattering, and unchanged in the relaxation-time approximation.", "Our own correction for the longest sound waves, which phono3py's mesh samples poorly, gives 10% of the conductivity.", "The grains' walls are taken to scatter every phonon. The conductivity in grains includes 0.67 W/(m K) of tunnelling, which was calculated again with the walls' scattering added to the modes' widths. The values by axis within one grain include tunnelling.", "Tunnelling isn't calculated again for the mean values without four-phonon scattering and with one isotope of each element, but is held at 0.67 W/(m K).", "By the fitted force constants, the lowest optical mode at Γ is 82 cm⁻¹, with 90% of its kinetic energy on O (31% on O4 and 30% on O3); and the lowest mode of the waves that double the cell, at the zone-boundary point q = (1, 0, 0), is 61 cm⁻¹, with 81% of its kinetic energy on O (31% on O3 and 22% on O4) and 13% on Co. A mode can be low because its atoms are heavy, so these shares needn't show which atom is held most loosely.", "A separate calculation of its harmonic spectrum, by frozen waves, found no imaginary mode at its own wavevectors."]}, "run_times": {"this_property": ["Drawing of randomly displaced supercells: 5 s on 4 vCPUs (Intel Xeon).", "r²SCAN+U single point, 74 runs (spin-polarised): from 14 s (108 atoms, 2 k-points) to 2.5 min (180 atoms, 4 k-points) on 16 vCPUs (AMD EPYC), summing to 77 min.", "PBEsol+U single point, 3 runs (36 atoms, spin-polarised): from 12 s (30 k-points) to 39 s (100 k-points) on 16 vCPUs (AMD EPYC), summing to 67 s.", "PBEsol+U search for the lowest filling of the orbitals (36 atoms, 9 k-points, spin-polarised, light settings): 87 s on 4 vCPUs (AMD EPYC).", "PBEsol+U relaxation (36 atoms, 30 k-points, spin-polarised, 6 steps): 32 s on 16 vCPUs (AMD EPYC).", "PBEsol+U single point with band energies, 2 runs (36 atoms, 100 k-points, spin-polarised): 48 s (bands at 71 k-points) and 54 s (bands at 48 k-points) on 16 vCPUs (AMD EPYC).", "PBEsol+U DFPT permittivity and Born charges with their ground state (36 atoms, 30 k-points, further k-points of its own for the field's response, spin-polarised): 4.9 min on 16 vCPUs (AMD EPYC).", "phono3py and our own script, phonon Boltzmann transport with three-phonon scattering and randomly sampled four-phonon processes, after a fit of force constants to given forces (36 atoms, 150 three-phonon q-points): 29 min on 16 vCPUs (AMD EPYC).", "Together these used 30 vCPU-hours."]}}